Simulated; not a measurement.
{"formula": "SnSe5", "space_group": "C2/m", "property": "phonon spectrum", "method": {"name": "harmonic phonons by finite displacements in r²SCAN+rVV10", "program": "Our DFT code for the forces and phonopy 4.13 for the interpolation, with our own scripts for the force constants and sums", "known_error": "In our tests of r²SCAN, 11 of 136 crystals with a measured structure had an imaginary mode, and in 7 crystals whose lowest mode was at 20i to 73i cm⁻¹, VASP's lay within 9 cm⁻¹ of it."}, "notes": ["The force constants are from frozen waves at 6 distinct wavevectors, on a superlattice that is at least 7 Å across.", "The LO–TO splitting is from Born charges and ε∞ found by perturbation theory in our DFT code with r²SCAN.", "The optical frequencies at Γ are without the shift of the longitudinal modes.", "The zone's boundary is listed only where a wave doubles the cell.", "The dispersion's lines are in the reciprocal axes of the conventional cell, and run from Γ up to the wave that doubles the primitive cell. A point with * is interpolated, which is least sure for the lowest branches, and can make a real mode imaginary. At ζ = 0 the longitudinal modes have their shift for that direction. On a superlattice under 10 Å across, a low mode with * can be off by half or more, as one was in our test of HfVGe.", "A negative frequency is an imaginary one.", "Wavevectors q are in the reciprocal axes of the conventional cell.", "The values leave out spin–orbit coupling."], "caution": "Some of these results are doubtful; see the notes after them.", "values": {"has_imaginary_modes": true, "most_imaginary_frequency_cm-1": -48, "most_imaginary_at": "q = (0, 0, 1/2)", "highest_frequency_cm-1": 270, "optical_frequencies_at_gamma_cm-1": [20, 69, 85, 97, 121, 135, 143, 144, 148, 159, 165, 168, 181, 225, 265], "highest_longitudinal_frequency_at_gamma_cm-1": 270, "frequencies_at_zone_boundary_cm-1": {"q = (0, 0, 1/2)": [-48, 43, 47, 50, 65, 87, 100, 111, 126, 142, 154, 158, 164, 174, 194, 210, 219, 225], "q = (1/2, 1/2, 0)": [-32, 56, 71, 88, 104, 114, 115, 128, 134, 140, 143, 152, 166, 175, 178, 188, 203, 205], "q = (1, 0, 1/2)": [-20, 39, 48, 52, 65, 86, 96, 111, 122, 140, 156, 159, 160, 175, 193, 198, 220, 228], "q = (1, 0, 0)": [20, 20, 41, 48, 65, 87, 101, 115, 133, 141, 142, 144, 160, 167, 169, 181, 232, 270], "q = (1/2, 1/2, 1/2)": [40, 60, 75, 80, 86, 111, 115, 125, 133, 139, 144, 153, 163, 164, 168, 179, 231, 236]}, "dispersion_cm-1": {"(ζ, 0, 0)": {"ζ = 0": [0, 0, 0, 20, 69, 85, 97, 121, 135, 144, 144, 148, 159, 165, 169, 181, 225, 270], "ζ = 1/4*": [8, 8, 16, 26, 68, 85, 98, 120, 135, 143, 144, 148, 159, 166, 169, 181, 226, 270], "ζ = 1/2*": [14, 14, 29, 36, 67, 86, 99, 118, 134, 142, 143, 146, 159, 166, 169, 181, 228, 270], "ζ = 3/4*": [18, 18, 38, 44, 66, 86, 101, 116, 133, 142, 142, 145, 160, 167, 169, 181, 230, 270], "ζ = 1": [20, 20, 41, 48, 65, 87, 101, 115, 133, 141, 142, 144, 160, 167, 169, 181, 232, 270]}, "(0, ζ, 0)": {"ζ = 0": [0, 0, 0, 69, 83, 97, 121, 132, 135, 143, 144, 148, 165, 168, 181, 210, 225, 265], "ζ = 1/4*": [12, 44, 63, 88, 89, 116, 120, 127, 133, 136, 149, 152, 163, 168, 181, 202, 213, 230], "ζ = 1/2*": [-32, 55, 72, 87, 106, 113, 116, 127, 132, 140, 143, 152, 166, 175, 178, 188, 202, 205], "ζ = 3/4*": [33, 43, 66, 89, 95, 111, 122, 125, 132, 133, 150, 153, 166, 167, 180, 201, 203, 232], "ζ = 1": [20, 20, 41, 48, 65, 87, 101, 115, 133, 141, 142, 144, 160, 167, 169, 181, 232, 270]}, "(0, 0, ζ)": {"ζ = 0": [0, 0, 0, 20, 72, 85, 121, 128, 135, 144, 148, 156, 159, 165, 181, 206, 225, 266], "ζ = 1/8*": [-3, 6, 16, 28, 69, 82, 122, 124, 134, 144, 148, 158, 160, 166, 180, 206, 225, 261], "ζ = 1/4*": [-31, 16, 30, 54, 64, 77, 116, 124, 124, 143, 152, 158, 163, 173, 178, 209, 225, 247], "ζ = 3/8*": [-44, 30, 43, 56, 70, 75, 108, 115, 126, 143, 154, 158, 164, 176, 184, 211, 224, 230], "ζ = 1/2": [-48, 43, 47, 50, 65, 87, 100, 111, 126, 142, 154, 158, 164, 174, 194, 210, 219, 225]}}, "density_of_states": {"bin_width_cm-1": 20, "percent_of_modes": [1, 4, 9, 7, 8, 10, 13, 14, 14, 7, 6, 5, 1, 0], "percent_imaginary": 0.7}, "mean_frequency_cm-1": null, "zero_point_energy_meV_per_atom": null, "vibrational_entropy_J_per_K_mol_atoms": null, "isochoric_heat_capacity_J_per_K_mol_atoms": null}, "structure": {"cell": {"a": 12.601, "b": 3.793, "c": 6.462, "beta": 100.25}, "sites": [["Sn", "2a", 0, 0, 0], ["Se", "2d", 0, 0.5, 0.5], ["Se", "4i", 0.127, 0, 0.3845], ["Se", "4i", 0.372, 0, 0.1244]], "relaxed_in": "r²SCAN+rVV10", "starting_structure": "a calculated one from the Open Quantum Materials Database"}, "ground_state": {"method": "r²SCAN+rVV10", "program": "our DFT code", "energy_above_hull_meV_per_atom": 102, "magnetic_order": "none"}, "notes_on_the_results": {"notes": ["There are imaginary modes at 3 of the 6 wavevectors that were calculated. The lowest calculated mode is 48i cm⁻¹ at q = (0, 0, 1/2). It has 100% of its kinetic energy on Se, and moves the atoms mostly along b. Se moves furthest. So the crystal would distort at 0 K, unless zero-point motion prevents it. Heat can make such a structure stable, which harmonic phonons can't show.", "The sums over the modes don't count as values, since they need every mode to be real. With every imaginary mode, which is 0.7% of all, taken as a real one of the same size, the sums over the zone give a mean frequency of 131 cm⁻¹, a zero-point energy of 24.4 meV per atom, and at 298 K an entropy of 40.0 and a heat capacity of 24.0 J/(K·mol of atoms).", "The remaining notes are on the crystal's structure and ground state.", "The crystal's relaxation began in space group P-1 with 6 atoms in the primitive cell, and ended within 0.03 Å of the higher symmetry of space group C2/m.", "In r²SCAN+rVV10, a gap as narrow as this crystal's is often half the real one, or less."]}, "run_times": {"this_property": ["Our DFT code, r²SCAN+rVV10 single point, 59 runs: from 8 s (6 atoms, 480 k-points) to 62 s (12 atoms, 240 k-points) on 16 vCPUs (AMD EPYC), summing to 33 min.", "Our DFT code, r²SCAN DFPT permittivity and Born charges with their ground state (6 atoms, 168 k-points, 1,008-point k-mesh for the density and further k-points of its own for the field's response): 3.5 min on 16 vCPUs (AMD EPYC).", "phonopy, phonon spectrum and thermal properties from given force constants (6 atoms): 2 s on 4 vCPUs (AMD EPYC).", "phonopy, phonon density of states from given force constants (6 atoms): 2 s on 4 vCPUs (AMD EPYC).", "phonopy, phonon dispersion from given force constants (6 atoms): 2 s on 4 vCPUs (AMD EPYC).", "Together these used 9.7 vCPU-hours."]}}